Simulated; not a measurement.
{"formula": "CsK2TlBr6", "space_group": "R3", "property": "spin–orbit splittings at the band edges", "method": {"name": "r²SCAN with spin–orbit coupling", "program": "dft", "known_error": "In our tests on 11 semiconductors with no atom heavier than tellurium, r²SCAN's split-off energies were typically 5% under the measured ones (in Carrier and Wei, arXiv:cond-mat/0403409), while its gaps are usually too narrow, and its spin splittings have had only one test against measurement (Sakano et al., arXiv:1205.3005)."}, "notes": ["The bands, and so the gap, were made self-consistent with spin–orbit coupling, with no atom moved.", "Coordinates of k are in the reciprocal axes of the conventional cell.", "The remaining notes are on the crystal's structure and ground state.", "The gap of a halide in r²SCAN+rVV10 is typically 25 to 35% too narrow, by our tests."], "values": {"r²SCAN_gap_without_the_coupling_eV": 2.22, "r²SCAN_gap_with_the_coupling_eV": 2.14, "valence_top_at": "near k = (0.38, 0.17, 0.83)", "conduction_bottom_at": "Γ", "valence_spin_splitting_meV": 26, "valence_spin_splitting_coefficient_α_eV_Å": 0.16, "conduction_spin_splitting_meV": 0, "conduction_spin_splitting_coefficient_α_eV_Å": "under 0.05"}, "structure": {"cell": {"a": 8.107, "c": 20.812}, "sites": [["Cs", "3a", 0, 0, 0], ["K", "3a", 0, 0, 0.2009], ["K", "3a", 0, 0, 0.7248], ["Tl", "3a", 0, 0, 0.522], ["Br", "9b", 0.0597, 0.3733, 0.1144], ["Br", "9b", 0.0831, 0.7012, 0.2716]], "relaxed_in": "r²SCAN+rVV10", "starting_structure": "a calculated one from the Alexandria database"}, "ground_state": {"method": "r²SCAN+rVV10", "program": "dft", "energy_above_hull_meV_per_atom": 67, "magnetic_order": "none"}, "notes_on_the_results": {"notes": ["Without the coupling, the valence edge at the zone-boundary point k = (0.5, 0, 0.5) has three levels within 118 meV. With it, the second pair of levels there lies 88 meV lower than the first, and the third 200 meV lower. The closest fit to one threefold level has a split-off energy of 133 meV. That doesn't count as a value, since without the coupling another level lies only 50 meV beyond them, and may be among those pairs.", "Without the coupling, the conduction edge isn't a threefold level that lies clear of the other bands, so it gets no split-off energy.", "Spins at the valence edge: the band's two branches lie 26 meV apart. The edge lies 0.168 Å⁻¹ from the zone-boundary point k = (0.5, 0, 0.5), where time reversal makes them meet, and 12 meV higher than the band there. Near that point they part by 2αk, with a linear coefficient α of 0.16 eV Å roughly along [2 −3 1], 0.08 roughly along [1 3 2], and next to nothing at right angles to both. The edge's offset is partly in a direction with less splitting, and parts the levels only as 0.106 Å⁻¹ would at the largest α. The spins mix Rashba's pattern with a radial one. Their component along any one axis makes up at most 81% of their squared length, with each direction of k weighted by its splitting squared. The points that are equivalent to it, or nearly, have other axes, and over them all the share is 38%. Rashba's pattern makes up 67% of the spins' squared length, with the same weights.", "Spins at the conduction edge: the band's two branches lie within 1 meV of each other. Near Γ they have no splitting that is linear in k, or one with a coefficient under 0.05 eV Å. The fit gives about 0.024, which is too small to be resolved here."]}, "run_times": {"this_property": ["r²SCAN single point, 2 runs (10 atoms): 12 s (3×3×3 k-mesh) and 23 s (100 k-points) on 4 vCPUs (Intel Xeon).", "r²SCAN single point with band energies, 2 runs (10 atoms, 3×3×3 k-mesh): 27 s (bands at 26 k-points) and 34 s (bands at 44 k-points) on 4 vCPUs (Intel Xeon).", "r²SCAN+SOC single point with band energies (10 atoms, 3×3×3 k-mesh, with a search for the band edges over many further k-points): 39 s on 16 vCPUs (Intel Xeon).", "Together these used 17 vCPU-minutes."]}}